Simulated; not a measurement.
{"formula": "LiTeI4", "space_group": "Cccm", "property": "optical response and colour of a metal", "method": {"name": "r²SCAN+rVV10", "program": "dft", "known_error": "In our tests on 21 metals, its reflectance near 633 nm missed the measured one by 4 percentage points in the median, but by 19 to 28 in copper, TiN and AuAl₂, and in an earlier test by 38 in VN."}, "notes": ["The spectrum is that of independent particles, without local fields or spin–orbit coupling. The free electrons' damping isn't calculated, but taken as 0.1 eV. The transitions between bands are smeared by 0.1 eV, and their lifetimes, which would smooth peaks and dips, are left out.", "The lowest plasmon is taken as the first energy at which ε₁ rises through zero with an ε₂ under 2, or under 5 if that zero is sharp. The strongest peak of energy loss can lie far higher."], "caution": "The crystal's structure or ground state is in some doubt; see the notes after the results.", "structure": {"cell": {"a": 8.667, "b": 11.728, "c": 8.595}, "sites": [["Li", "4a", 0, 0, 0.25], ["Te", "4e", 0.25, 0.25, 0], ["I", "8h", 0, 0.2529, 0.25], ["I", "8l", 0.2418, 0, 0]], "relaxed_in": "r²SCAN+rVV10", "starting_structure": "a guess, made by putting other elements into another crystal's structure, and relaxing or resizing it with learned potentials"}, "values": {"unscreened_plasma_energy_of_free_electrons_eV": 4.12, "least_unscreened_plasma_energy_over_polarisations_eV": 0.29, "polarisation_of_plasmon_and_onset": "along a", "lowest_plasmon_eV": 3.46, "interband_onset_eV": null, "width_of_clear_window_above_plasmon_eV": 0.0, "reflectance_percent": {"450 nm": 39, "550 nm": 52, "633 nm": 53, "650 nm": 53}, "permittivity_at_633_nm": {"ε1": 0.17, "ε2": 3.3}, "dip_in_reflectance": {"wavelength_nm": 430, "reflectance_percent": 36}, "interband_ε2": {"0.5 eV": 6.7, "0.75 eV": 1.7, "1 eV": 2.2, "1.25 eV": 6.2, "1.5 eV": 5.5, "2 eV": 2.9, "3 eV": 15, "5 eV": 0.31}, "colour_CIELAB": {"L*": 77, "a*": -2, "b*": 11, "C*": 12}, "sunlight_absorbed_by_an_opaque_piece_percent": 47, "daylight_through_a_10_nm_film_percent": 56, "width_of_hyperbolic_range_eV": 1.04, "absorption_of_a_small_sphere_in_water_um2_per_um3": {"400 to 700 nm": 42, "700 to 1350 nm": 8.3}, "mean_interband_ε2_from_800_to_2500_nm": 4.0}, "ground_state": {"method": "r²SCAN+rVV10", "program": "dft", "energy_above_hull_meV_per_atom": 34, "magnetic_order": "none"}, "notes_on_the_results": {"notes": ["A reflectance is a flat surface's at normal incidence, and the colour is that of its mirror reflection in daylight. They and ε are means over polarisations. The film is free-standing, and the sunlight is AM1.5G. The sphere is far smaller than the wavelength, and a value for a range is a mean over photon energy. The dip is the lowest clear local minimum from 390 to 750 nm, and its place is only rough.", "The crystal is so anisotropic that the film is calculated from the whole tensor of ε, and not from its mean. The film's value is the daylight that passes through flat grains which are much wider than the wavelength, averaged over all their orientations, for unpolarised light that falls face on. A single crystal 10 nm thick would pass 45 to 69%, depending on its orientation. A film whose grains are far smaller than its thickness would pass 54%, by Bruggeman's effective medium. We haven't tested either model of the grains against a measured film, and grains of a size between them can give a value outside both.", "The free electrons' plasma energy is 4.12 eV (5.1 along a, 0.3 along b and 5.0 along c). The plasmon is given for light polarised along a, where the crystal conducts best. With the transitions between bands, the lowest plasmon lies at 3.46 eV, where that polarisation's ε₁ rises through zero and ε₂, with the free electrons' part, is 1.3. By axis, the lowest plasmons are: 3.46 eV along a, 5.04 eV along b and 3.44 eV along c.", "Up to 8 eV, the mean ε₂ of the transitions between bands has local peaks of 6.3 at 1.3 eV, 15 at 3.0 eV and 8.7 at 7.3 eV. For light polarised along a, the ε₂ of the transitions between bands is already over 1 at 0.3 eV, the lowest energy that is looked at, so no onset is given. But it falls under 1 higher up. Counting only energies below 5 eV, it stays there longest from 3.77 eV, and that stretch ends at 6.15 eV. It is over 1 at the plasmon, so no clear window, in which it would stay under 1, opens there.", "At 633 nm, by axis, ε is −5.8 + 4.5i along a, 12 + 0.97i along b and −5.6 + 4.5i along c. Depending on the polarisation, it reflects 65% along a, 30% along b and 65% along c, a contrast of 35 points.", "Between 0.5 and 5 eV, a small sphere of it in water absorbs with its most prominent peak at 4.51 eV, where its cross-section for each volume is 81 μm² per μm³ and ε is −2.9 + 1.9i for the polarisation that absorbs most. The sphere's plasmon needs ε₁ near −3.5 and a small ε₂.", "From 1.52 eV to 2.56 eV the crystal is hyperbolic: ε₁ is negative for one polarisation and positive for another, and in both larger in size than ε₂. The loss matters least at 2.12 eV, where ε is −4.7 + 3.5i along a, 13 + 1.4i along b and −4.5 + 3.4i along c. Its lower end is set by the negative ε₁, and just beyond it ε is −8.4 + 8.4i along a. Its upper end is set by the negative ε₁, and just beyond it ε is −2.1 + 2.1i along a. The next widest such range is from 0.30 to 1.18 eV.", "The remaining notes are on the crystal's structure and ground state.", "In our runs, under 1% of the halogen-rich crystals that began from a measured structure were metals without moments. So the real crystal may distort, split its valences or take moments, and have a gap, though HSE06 seldom opened one in such a metal's own structure."]}, "run_times": {"this_property": ["r²SCAN+rVV10 single point with independent-particle optics (12 atoms, 144 k-points, 72-point k-mesh for the optics, 203 bands, k·p interpolation between the k-points): 1.8 min on 16 vCPUs (Intel Xeon)."]}}